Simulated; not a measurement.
{"formula": "BiVO(PO4)", "space_group": "P-1", "property": "altermagnetism and spin splitting", "method": {"name": "r²SCAN+U (U = 1 eV on V)", "program": "dft", "known_error": "Its classing of a given order agreed with a second analysis for all 137 antiferromagnets in our tests, so it is as sure as the calculated order and structure."}, "notes": ["The values leave out spin–orbit coupling.", "The remaining notes are on the crystal's structure and ground state.", "In our tests on oxides, the gap in r²SCAN with a U missed measured ones by 0.5 eV on average, and was about as often too wide as too narrow.", "With spin–orbit coupling a gap in r²SCAN+U is usually too narrow, so it needn't be nearer the real one than the gap without.", "r²SCAN+U can choose the wrong magnetic order, or give one to a crystal that really has none."], "values": {"is_altermagnet": false, "largest_spin_moment_within_a_sphere_μB": 2.25}, "structure": {"cell": {"a": 5.34, "b": 6.65, "c": 6.715, "alpha": 110.56, "beta": 106.6, "gamma": 98.07}, "sites": [["Bi", "2i", 0.1093, 0.2748, 0.0474], ["V", "2i", 0.3279, 0.863, 0.7292], ["P", "2i", 0.3383, 0.3198, 0.6181], ["O", "2i", 0.1058, 0.2754, 0.3952], ["O", "2i", 0.2384, 0.168, 0.7249], ["O", "2i", 0.262, 0.9973, 0.0456], ["O", "2i", 0.4022, 0.7215, 0.4199], ["O", "2i", 0.4004, 0.5683, 0.7859]], "relaxed_in": "r²SCAN+U (U = 1 eV on V)", "starting_structure": "a calculated one from the Open Quantum Materials Database"}, "ground_state": {"method": "r²SCAN+U", "program": "dft", "energy_above_hull_meV_per_atom": 67, "magnetic_order": "antiferromagnetic"}, "notes_on_the_results": {"notes": ["In the calculated order, spins are opposed in all of the V–V pairs at 3.24 Å. The real crystal's pattern can be another.", "It isn't an altermagnet, since an inversion takes one spin's atoms to the other's, which makes the two spins' bands the same at every k-point. None of the orders that were searched is one."]}}